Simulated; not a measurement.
{"formula": "Sr2Au4In2Al", "space_group": "I4/mmm", "property": "Bader charges", "method": {"name": "r²SCAN, with Bader's analysis of the density", "program": "our DFT code", "known_error": "In our tests on over 100 crystals, our DFT code's and VASP's mean charges of an element differed by 0.01 e in the median, and by about 0.3 e at most, in perchlorates, where our DFT code's match a calculation with all the electrons."}, "notes": ["A Bader charge is not an oxidation state: in a salt it's usually smaller, and in an alloy it also counts how the atoms share the space.", "Our own script averages the atoms' charges, and gives any maximum of the density on a bond between two like atoms of a non-metal or metalloid to those atoms.", "Electrons between the atoms, as in an electride, count as an atom's unless the density has a maximum there.", "The values leave out spin–orbit coupling."], "values": {"mean_charges_e": {"Sr": 1.45, "Au": -1.2, "In": 0.11, "Al": 1.68}, "mean_basin_volumes_Å3": {"Sr": 19.0, "Au": 30.4, "In": 24.3, "Al": 8.5}}, "structure": {"cell": {"a": 6.984, "c": 8.888}, "sites": [["Sr", "4d", 0, 0.5, 0.25], ["Au", "8h", 0.2571, 0.2571, 0], ["In", "4e", 0, 0, 0.3211], ["Al", "2a", 0, 0, 0]], "relaxed_in": "r²SCAN", "starting_structure": "a calculated one from the Alexandria database"}, "ground_state": {"method": "r²SCAN", "program": "our DFT code", "energy_above_hull_meV_per_atom": 124, "magnetic_order": "none"}, "run_times": {"this_property": ["Our DFT code, r²SCAN single point with Bader charges (9 atoms, 432 k-points): 41 s on 4 vCPUs (Intel Xeon)."]}}